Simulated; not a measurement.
{"formula": "V2O3", "space_group": "P-1", "property": "refractive index and optical absorption", "method": {"name": "r²SCAN+U by independent particles, moved to HSE06's gap, without excitons, local fields, phonons or spin–orbit coupling", "program": "dft", "known_error": "We have no test on magnets, and in our tests on 54 other crystals with direct gaps over 1.2 eV, it missed the refractive index measured below the gap by 3% on average."}, "notes": ["The onsets share the error of HSE06's gap. In our tests on seven magnetic oxides of Ti or V, HSE06's gap was 0.9 to 2.2 eV wider than the measured one.", "The remaining notes are on the crystal's structure and ground state.", "In our tests on oxides, the gap in r²SCAN with a U missed measured ones by 0.5 eV on average, and was about as often too wide as too narrow.", "r²SCAN+U can choose the wrong magnetic order, or give one to a crystal that really has none.", "With a U, an order of the d orbitals can distort a crystal far more than it really does."], "caution": "Some of these results are doubtful; see the notes after them.", "values": {"refractive_index_at_long_wavelengths": 2.36, "electronic_permittivity": 5.56, "refractive_index_at_589_nm": 2.54, "refractive_index_at_589_nm_by_polarisation": {"at 34° from a": 2.39, "at 48° from c": 2.58, "at 13° from b": 2.63}, "birefringence_at_long_wavelengths": 0.159, "birefringence_at_589_nm": 0.241, "abbe_number": null, "onset_of_direct_absorption_at_1_per_μm_eV": 2.69, "onset_above_band_gap_eV": 0.06, "onset_of_direct_absorption_at_10_per_μm_eV": 2.82, "direct_absorption_at_589_nm_per_μm": 0, "efficiency_of_an_ideal_solar_cell_0.5_μm_thick_by_direct_absorption_percent": 8.9}, "structure": {"cell": {"a": 2.959, "b": 5.776, "c": 6.533, "alpha": 105.51, "beta": 91.7, "gamma": 103.98}, "sites": [["V", "2i", 0.1267, 0.28, 0.3242], ["V", "2i", 0.3516, 0.6992, 0.1725], ["O", "2i", 0.1562, 0.3152, 0.0345], ["O", "2i", 0.221, 0.4163, 0.641], ["O", "2i", 0.4702, 0.951, 0.7099]], "relaxed_in": "r²SCAN+U (U = 1 eV on V)", "starting_structure": "a calculated one from the Open Quantum Materials Database"}, "ground_state": {"method": "r²SCAN+U", "program": "dft", "energy_above_hull_meV_per_atom": 29, "magnetic_order": "antiferromagnetic"}, "notes_on_the_results": {"notes": ["Every transition is moved up by 1.44 eV, which makes the least direct gap 2.66 eV, as in HSE06. The band gap in HSE06 is 2.62 eV, and without phonons nothing is absorbed between the two.", "The transition across r²SCAN+U's least direct gap is forbidden or nearly so: its Kane energy 2|p|²/m is under 0.01 eV. No transition at that point up to 3.0 eV higher has a mean Kane energy of 1 eV.", "The polarisations' onsets lie close together: their spread, from where one reaches 1 per μm to where all do, is 0.07 eV.", "Up to 10 eV, the mean ε₂, smoothed, has peaks of 5.1 at 3.3 eV, 4.2 at 6.2 eV and 6.8 at 9.5 eV.", "The mean index rises by 0.2443 from 656 to 486 nm, for an Abbe number of 6.3, which doesn't count, since the crystal absorbs at or near those wavelengths.", "Sunlight (AM1.5G) offers 4.8 mA/cm² above the band gap of 2.62 eV, of which a film 500 nm thick on a mirror, with no reflection at its front, absorbs 4.2. With only the radiative loss of a perfect absorber with that gap, a film's efficiency would be 8.9%. That is as uncertain as the absorption near the edge.", "The shift exceeds the gap that it corrects, so the strength of the absorption near the edge is uncertain. Where that absorption is strong, the index is uncertain too, even at long wavelengths. In a magnet one shift for all transitions is crude, and those within an ion's own shell, which colour many such crystals, are missing.", "The remaining notes are on the crystal's structure and ground state.", "The crystal's relaxation began in space group C2/m with 10 atoms in the primitive cell, and didn't keep that symmetry.", "The crystal lies 29 meV per atom above another structure of this formula, a measured one (COD 1532125) in space group C2/c.", "Against the structure on which the magnetic orders were first compared, the lowest one's relaxation strains the crystal by up to 2.9% and shifts atoms by up to 0.06 Å."]}, "run_times": {"this_property": ["HSE06 single point with band energies (20 atoms, 45 k-points, bands at 9 k-points, spin-polarised): 78 s on 16 vCPUs (AMD EPYC).", "r²SCAN+U single point with independent-particle optics, 2 runs (20 atoms, 200 k-points, spin-polarised): 80 s (1 k-point for the optics, 65 empty bands) and 20 min (91 empty bands) on 16 vCPUs (AMD EPYC).", "Together these used 5.9 vCPU-hours."]}}